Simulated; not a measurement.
{"series": "Capture at the (-2/-3) level of Ca_Ga in wurtzite GaN, alone and with a neighbouring defect", "what_changes": "the neighbour", "about": "These values are gathered from the members' own records, and the series may have further members that aren't given here. A pair of members is compared in the methods that have both. The methods disagree on it if two put it in opposite orders, each by more than any stated margin, and it's otherwise too close to tell if one is within that margin. Signs are counted likewise. A percentage is null where the mean size is within the margin. Agreement between methods doesn't show that they're right.", "quantities": [{"quantity": "the level above the valence band, in eV", "methods_and_checks": ["DFT, in supercells of 120 to 224 sites, with the screened hybrid HSE06, r²SCAN with 1/ε∞ of exact exchange (DD-r²SCAN), the middle-range hybrid HISS and plain r²SCAN. Each has its own band edges and its own curves, along the line between the two charges' minima. A small v is a vacancy. HSE06's levels passed their lab check, missing 55 measured ones, mostly in Si, Ge and GaN, by 0.13 eV on average (10% of the gap), while HISS's and r²SCAN's failed it. HSE06's differences within a host missed by 0.14 eV, nearly their own mean size, its only three in oxides were about 0.4 eV too shallow, and no gate oxide or silicon nitride was checked."], "members": [{"member": "Ca_Ga–v_Ga", "note": "-2 is never the stable charge. Its own record has further notes.", "HSE06": 2.05, "DD-r²SCAN": 2.34, "HISS": 2.48, "r²SCAN": 1.59}, {"member": "Ca_Ga–Li_Ga", "note": "Its own record has further notes.", "HSE06": 2.16, "DD-r²SCAN": 2.46, "HISS": 2.61, "r²SCAN": 1.67}], "agreement": {"margin": 0.03, "all methods": {"on_each_member's_sign": {"agree": 2, "disagree": 0}, "on_each_pair's_order": {"agree": 1, "disagree": 0}}, "DD-r²SCAN against HSE06": {"on_each_member's_sign": {"agree": 2, "disagree": 0}, "on_each_pair's_order": {"agree": 1, "disagree": 0}, "mean_difference": 0.295, "mean_absolute_difference_as_percent_of_the_mean_size": 14.0, "mean_absolute_difference_in_changes_between_members_as_percent_of_their_mean_size": 9.1}, "HISS against HSE06": {"on_each_member's_sign": {"agree": 2, "disagree": 0}, "on_each_pair's_order": {"agree": 1, "disagree": 0}, "mean_difference": 0.44, "mean_absolute_difference_as_percent_of_the_mean_size": 20.9, "mean_absolute_difference_in_changes_between_members_as_percent_of_their_mean_size": 18.2}, "r²SCAN against HSE06": {"on_each_member's_sign": {"agree": 2, "disagree": 0}, "on_each_pair's_order": {"agree": 1, "disagree": 0}, "mean_difference": -0.475, "mean_absolute_difference_as_percent_of_the_mean_size": 22.6, "mean_absolute_difference_in_changes_between_members_as_percent_of_their_mean_size": 27.3}}}, {"quantity": "the mean of the two charges' relaxation energies, in eV", "methods_and_checks": ["DFT, in supercells of 120 to 224 sites, with the screened hybrid HSE06, r²SCAN with 1/ε∞ of exact exchange (DD-r²SCAN), the middle-range hybrid HISS and plain r²SCAN. Each has its own band edges and its own curves, along the line between the two charges' minima. A small v is a vacancy. These missed their lab check: 20 in HSE06, mostly in GaN, were too large by 0.17 eV on average (53% of their mean), as an offset and not a factor, though changes within a host were good to 28%."], "members": [{"member": "Ca_Ga–v_Ga", "note": "-2 is never the stable charge. Its own record has further notes.", "HSE06": 0.56, "DD-r²SCAN": 0.61, "HISS": 0.71, "r²SCAN": 0.38}, {"member": "Ca_Ga–Li_Ga", "note": "Its own record has further notes.", "HSE06": 0.6, "DD-r²SCAN": 0.63, "HISS": 0.69, "r²SCAN": 0.49}], "agreement": {"margin": 0.03, "all methods": {"on_each_member's_sign": {"agree": 2, "disagree": 0}, "on_each_pair's_order": {"agree": 0, "disagree": 0, "too_close_to_tell": 1}}, "DD-r²SCAN against HSE06": {"on_each_member's_sign": {"agree": 2, "disagree": 0}, "on_each_pair's_order": {"agree": 0, "disagree": 0, "too_close_to_tell": 1}, "mean_difference": 0.04, "mean_absolute_difference_as_percent_of_the_mean_size": 6.9, "mean_absolute_difference_in_changes_between_members_as_percent_of_their_mean_size": 50.0}, "HISS against HSE06": {"on_each_member's_sign": {"agree": 2, "disagree": 0}, "on_each_pair's_order": {"agree": 0, "disagree": 0, "too_close_to_tell": 1}, "mean_absolute_difference_as_percent_of_the_mean_size": 20.7, "mean_absolute_difference_in_changes_between_members_as_percent_of_their_mean_size": 150.0}, "r²SCAN against HSE06": {"on_each_member's_sign": {"agree": 2, "disagree": 0}, "on_each_pair's_order": {"agree": 1, "disagree": 0}, "mean_difference": -0.145, "mean_absolute_difference_as_percent_of_the_mean_size": 25.0, "mean_absolute_difference_in_changes_between_members_as_percent_of_their_mean_size": 175.0}}}, {"quantity": "the classical barrier to capturing an electron, in eV, where the level is in the gap and the curves give one under 2.5", "methods_and_checks": ["DFT, in supercells of 120 to 224 sites, with the screened hybrid HSE06, r²SCAN with 1/ε∞ of exact exchange (DD-r²SCAN), the middle-range hybrid HISS and plain r²SCAN. Each has its own band edges and its own curves, along the line between the two charges' minima. A small v is a vacancy. These missed their lab check: half of 16 in HSE06 were 0.12 to 2.3 eV where the measured activation energy is under 0.09, so a high one doesn't show that the real capture is slow."], "members": [{"member": "Ca_Ga–v_Ga", "note": "-2 is never the stable charge. Its own record has further notes. HSE06's, HISS's and r²SCAN's rest on an extended curve.", "r²SCAN": 0.07}, {"member": "Ca_Ga–Li_Ga", "note": "Its own record has further notes.", "HSE06": 0.08, "r²SCAN": 0.01}]}, {"quantity": "the classical barrier to capturing a hole, in eV, where the level is in the gap and the curves give one under 2.5", "methods_and_checks": ["DFT, in supercells of 120 to 224 sites, with the screened hybrid HSE06, r²SCAN with 1/ε∞ of exact exchange (DD-r²SCAN), the middle-range hybrid HISS and plain r²SCAN. Each has its own band edges and its own curves, along the line between the two charges' minima. A small v is a vacancy. These missed their lab check: half of 16 in HSE06 were 0.12 to 2.3 eV where the measured activation energy is under 0.09, so a high one doesn't show that the real capture is slow."], "members": [{"member": "Ca_Ga–v_Ga", "note": "-2 is never the stable charge. Its own record has further notes. HSE06's, DD-r²SCAN's, HISS's and r²SCAN's rest on an extended curve."}, {"member": "Ca_Ga–Li_Ga", "note": "Its own record has further notes. HSE06's is 1.1 to 1.7, by where the extension begins. DD-r²SCAN's, HISS's and r²SCAN's rest on an extended curve. In HSE06 the range of the hole's barrier includes an extension from a point at which two orbitals seem to mix, which tends to be too high."}]}]}